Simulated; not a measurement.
{"formula": "HgZnSe2", "space_group": "Pna2_1", "property": "point defect", "of": {"defect": "Hg on Zn's site"}, "method": {"name": "r²SCAN+rVV10 supercell at one k-point, searched from several starting structures in PBEsol, corrected for its size, and set against HSE06's band edges", "program": "VASP 6.6.1, with our DFT code for the band edges and the permittivity, and pydefect 0.10.1 for the correction", "known_error": "This sort of defect wasn't checked systematically, but donors' levels deeper than 0.1 eV were 0.4 eV from measured ones on average, and anion vacancies' 0.6 eV; formation energies were 0.5 eV off for Schottky and Frenkel pairs, nearly all in halides, and a like calculation of neutral oxygen vacancies was 0.8 eV off."}, "notes": ["Charges from +2 to −2 were calculated, in a supercell of 48 atoms whose images lie 9.9 Å apart. There, at one mean-value k-point, away from Γ, VASP relaxed 17 defect structures with PBEsol, and then, with r²SCAN+rVV10, the best at each charge that the defect held. A relaxation stops, often at its first step in the second functional, once it is predicted to gain under 4 meV more in the first or 8 meV in the second, and that gain is counted. One that runs out of steps may have up to 50 meV left. The size correction (after Kumagai and Oba) uses a static permittivity of 13.9 to 15.2 by axis.", "An electron that might trap itself beside it wasn't sought. Only the nearest neighbours are listed, so longer bonds may be left out.", "The remaining notes are on the crystal's structure and ground state.", "Without spin–orbit coupling, a narrow gap in r²SCAN+rVV10 of a compound of Sb, Te, Hg or Tl can be too wide as well as too narrow."], "caution": "Some of these results are doubtful; see the notes after them.", "values": {"host_band_gap_eV": 1.07, "stable_charges": [0], "transition_levels": [], "formation_energy_with_fermi_level_at_valence_band_top_eV": {"+2": 1.1, "0": 0.19}, "formation_energy_with_fermi_level_in_mid_gap_eV": 0.19, "growth_for_these_energies": {"favours_the_defect": "most", "chemical_potentials_from_elements_at_0_K_eV": {"Hg": 0.0, "Zn": -1.15}, "in_equilibrium_with": ["the phases into which the crystal would decompose, in its place", "solid HgSe from the Materials Project", "solid ZnSe from the Materials Project"]}}, "structure": {"cell": {"a": 7.162, "b": 8.323, "c": 6.83}, "sites": [["Hg", "4a", 0.0875, 0.1241, 0], ["Zn", "4a", 0.0788, 0.6255, 0.0027], ["Se", "4a", 0.0678, 0.6113, 0.6452], ["Se", "4a", 0.0963, 0.1387, 0.6113]], "relaxed_in": "r²SCAN+rVV10", "starting_structure": "a calculated one from the Alexandria database"}, "ground_state": {"method": "r²SCAN+rVV10", "program": "our DFT code", "energy_above_hull_meV_per_atom": 20, "magnetic_order": "none"}, "notes_on_the_results": {"notes": ["Aligned by the mean electrostatic potential, HSE06's valence-band top lies 0.28 eV below r²SCAN+rVV10's, and its conduction-band bottom 0.28 eV above r²SCAN+rVV10's, whose gap is 0.51 eV with the supercell's settings. These values leave out spin–orbit coupling, which narrows the ground state's gap by 0.10 eV. Unless it is said below, a deep level stays put while those edges move, so its depth changes by that edge's shift.", "The defect is neutral at every Fermi level, with no level in the gap. No positive state was found to be stable in the gap (though the crossing (+2/0) lies only 0.46 eV inside the valence band).", "At a charge of 0, it has 4 Se at 2.62 Å, where Zn had 4 Se at 2.44 Å.", "These energies put the crystal 20 meV per atom above its competing phases of other formulas, which is within the functional's error, so it is taken as level with them, which narrows the chemical potentials' range or fixes them.", "Another form of this crystal is 3 meV per atom lower, so this one may be unstable to a distortion that this supercell can't hold."]}, "run_times": {"this_property": ["Our DFT code, r²SCAN single point, 2 runs (16 atoms): 31 s (36 k-points) and 46 s (96 k-points) on 4 vCPUs (AMD EPYC).", "Our DFT code, r²SCAN single point with band energies (16 atoms, 72 k-points, bands at 93 k-points): 37 s on 16 vCPUs (AMD EPYC).", "Our DFT code, r²SCAN single point with band energies, 2 runs (16 atoms, bands at 4 k-points): 30 s (54 k-points) and 61 s (72 k-points) on 4 vCPUs (AMD EPYC).", "Our DFT code, HSE06 single point (16 atoms, 54 k-points): 2.6 min on 32 vCPUs (AMD EPYC).", "Our DFT code, r²SCAN DFPT Γ-point phonons, permittivity and Born charges with their ground state (16 atoms, 96 k-points, further k-points of its own for the field's response): 5.2 min on 16 vCPUs (AMD EPYC).", "pydefect, finite-size charge corrections, 14 runs: 2 s each on 4 vCPUs, summing to 28 s.", "Its runs, timed or not, include those on the perfect crystal, and any on an element, but not those behind its hull of competing phases."]}}